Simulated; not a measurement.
{"formula": "Sr3Sb2O", "space_group": "Cmcm", "property": "optical response and colour of a metal", "method": {"name": "r²SCAN+rVV10", "program": "dft", "known_error": "In our tests on 21 metals, its reflectance near 633 nm missed the measured one by 4 percentage points in the median, but by 19 to 28 in copper, TiN and AuAl₂, and in an earlier test by 38 in VN."}, "notes": ["The spectrum is that of independent particles, without local fields or spin–orbit coupling. The free electrons' damping isn't calculated, but taken as 0.1 eV. The transitions between bands are smeared by 0.1 eV, and their lifetimes, which would smooth peaks and dips, are left out.", "The lowest plasmon is taken as the first energy at which ε₁ rises through zero with an ε₂ under 2, or under 5 if that zero is sharp. The strongest peak of energy loss can lie far higher."], "structure": {"cell": {"a": 3.822, "b": 25.279, "c": 7.269}, "sites": [["Sr", "4c", 0, 0.2062, 0.25], ["Sr", "8f", 0, 0.4069, 0.0012], ["Sb", "4c", 0, 0.0021, 0.25], ["Sb", "4c", 0, 0.82, 0.25], ["O", "4c", 0, 0.6487, 0.25]], "relaxed_in": "r²SCAN+rVV10", "starting_structure": "a calculated one from the Alexandria database"}, "values": {"unscreened_plasma_energy_of_free_electrons_eV": 4.22, "least_unscreened_plasma_energy_over_polarisations_eV": 0.13, "polarisation_of_plasmon_and_onset": "along a", "lowest_plasmon_eV": 2.59, "interband_onset_eV": null, "width_of_clear_window_above_plasmon_eV": 0.28, "reflectance_percent": {"450 nm": 19, "550 nm": 36, "633 nm": 38, "650 nm": 38}, "permittivity_at_633_nm": {"ε1": 2.0, "ε2": 0.91}, "dip_in_reflectance": {"wavelength_nm": 460, "reflectance_percent": 18}, "interband_ε2": {"0.5 eV": 6.5, "0.75 eV": 2.0, "1 eV": 1.3, "1.25 eV": 1.1, "1.5 eV": 0.84, "2 eV": 0.69, "3 eV": 4.1, "5 eV": 6.9}, "colour_CIELAB": {"L*": 66, "a*": -3, "b*": 22, "C*": 23}, "sunlight_absorbed_by_an_opaque_piece_percent": 51, "daylight_through_a_10_nm_film_percent": 75, "width_of_hyperbolic_range_eV": 2.14, "absorption_of_a_small_sphere_in_water_um2_per_um3": {"400 to 700 nm": 22, "700 to 1350 nm": 13}, "mean_interband_ε2_from_800_to_2500_nm": 1.7}, "ground_state": {"method": "r²SCAN+rVV10", "program": "dft", "energy_above_hull_meV_per_atom": 75, "magnetic_order": "none"}, "notes_on_the_results": {"notes": ["A reflectance is a flat surface's at normal incidence, and the colour is that of its mirror reflection in daylight. They and ε are means over polarisations. The film is free-standing, and the sunlight is AM1.5G. The sphere is far smaller than the wavelength, and a value for a range is a mean over photon energy. The dip is the lowest clear local minimum from 390 to 750 nm, and its place is only rough.", "The crystal is so anisotropic that the film is calculated from the whole tensor of ε, and not from its mean. The film's value is the daylight that passes through flat grains which are much wider than the wavelength, averaged over all their orientations, for unpolarised light that falls face on. A single crystal 10 nm thick would pass 58 to 87%, depending on its orientation. A film whose grains are far smaller than its thickness would pass 73%, by Bruggeman's effective medium. We haven't tested either model of the grains against a measured film, and grains of a size between them can give a value outside both.", "The free electrons' plasma energy is 4.22 eV (5.9 along a, 0.1 along b and 4.3 along c). The plasmon is given for light polarised along a, where the crystal conducts best. With the transitions between bands, the lowest plasmon lies at 2.59 eV, where that polarisation's ε₁ rises through zero and ε₂, with the free electrons' part, is 0.79. By axis, the lowest plasmons are: 2.59 eV along a, none under 8 eV along b and 1.80 eV along c.", "Up to 8 eV, the mean ε₂ of the transitions between bands has a local peak of 7.8 at 4.7 eV. For light polarised along a, the ε₂ of the transitions between bands is already over 1 at 0.3 eV, the lowest energy that is looked at, so no onset is given. But it falls under 1 higher up. Counting only energies below 5 eV, it stays there longest from 1.58 eV, and that stretch ends at 2.87 eV. It stays under 1 from the plasmon up to 2.87 eV, which is a clear window of 0.28 eV.", "At 633 nm, by axis, ε is −4.9 + 1.3i along a, 9.6 + 0.57i along b and 1.3 + 0.91i along c. Depending on the polarisation, it reflects 83% along a, 26% along b and 4% along c, a contrast of 79 points.", "Between 0.5 and 5 eV, a small sphere of it in water absorbs with its most prominent peak at 2.11 eV, where its cross-section for each volume is 71 μm² per μm³ and ε is −3.5 + 1.1i for the polarisation that absorbs most. The sphere's plasmon needs ε₁ near −3.5 and a small ε₂.", "From 0.3 eV, the lowest energy that is looked at, to 2.44 eV the crystal is hyperbolic: ε₁ is negative for one polarisation and positive for another, and in both larger in size than ε₂. The loss matters least at 0.96 eV, where ε is −35 + 5.4i along a, 8.0 + 0.39i along b and −17 + 4.3i along c. Its upper end is set by the negative ε₁, and just beyond it ε is −0.93 + 0.93i along a.", "The remaining notes are on the crystal's structure and ground state.", "Another structure of this formula, one built by analogy with a form of Ba₃Sb₂O, in space group Pbam, lies 31 meV per atom below the crystal."]}, "run_times": {"this_property": ["r²SCAN+rVV10 single point with independent-particle optics (12 atoms, 240 k-points, 120-point k-mesh for the optics, 193 bands, k·p interpolation between the k-points): 52 s on 16 vCPUs (AMD EPYC)."]}}